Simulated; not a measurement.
{"formula": "SrSiO3", "space_group": "Pm-3m", "property": "point defect", "of": {"defect": "N on O's site"}, "method": {"name": "HSE06 supercell at one k-point, with the atoms held where r²SCAN left them after a search in PBEsol, and corrected for its size", "program": "VASP 6.6.1, with our DFT code for the band gap and the permittivities, and pydefect 0.10.1 for the correction"}, "notes": ["Charges from +1 to −1 were calculated, in a supercell of 80 atoms whose images lie 10.3 Å apart. There, at one mean-value k-point, away from Γ, VASP relaxed eight defect structures with PBEsol, and then, with r²SCAN, the best at each charge that the defect held. A relaxation stops, often at its first step in the second functional, once it is predicted to gain under 4 meV more in the first or 8 meV in the second, and that gain is counted. One that runs out of steps may have up to 50 meV left. The size correction (after Kumagai and Oba) uses a static permittivity of 21.", "Each charge's spin was chosen at a k-point that splits degenerate levels, and in PBEsol unless another came close there, so a higher one may be the true one. Only the nearest neighbours are listed, so longer bonds may be left out.", "The remaining notes are on the crystal's structure and ground state.", "The gap in r²SCAN is typically 20 to 30% too narrow, by our tests."], "caution": "Some of these results are doubtful; see the notes after them.", "structure": {"cell": {"a": 3.658}, "sites": [["Sr", "1a", 0, 0, 0], ["Si", "1b", 0.5, 0.5, 0.5], ["O", "3c", 0, 0.5, 0.5]], "relaxed_in": "r²SCAN", "starting_structure": "a calculated one from the Materials Project"}, "values": {"host_band_gap_eV": 4.71, "stable_charges": [1, 0, -1], "transition_levels": [{"charges": "+1/0", "above_valence_band_eV": 1.08, "below_conduction_band_eV": 3.64}, {"charges": "0/-1", "above_valence_band_eV": 2.0, "below_conduction_band_eV": 2.71}]}, "ground_state": {"method": "r²SCAN", "program": "our DFT code", "energy_above_hull_meV_per_atom": 278, "magnetic_order": "none"}, "notes_on_the_results": {"notes": ["VASP then ran HSE06 on three of the defect's structures and on the perfect cell, with the atoms held. Those are the states that were stable in r²SCAN or might become so, and the hybrid hasn't tested any other charge. The valence-band top is the perfect cell's highest level, moved by r²SCAN's step from its k-point to the true top, and the gap of 4.7 eV is HSE06's by our DFT code.", "As the Fermi level rises through the gap, the defect's charge goes from +1 to 0, then −1. (+1/0) lies 1.08 eV above the valence-band top and 3.64 eV below the conduction-band bottom. (0/−1) lies 2.00 eV above the valence-band top and 2.71 eV below the conduction-band bottom.", "Counting from the valence-band top, the study from r²SCAN's energies, in the same gap, has (+1/0) at 1.31 eV; (0/−1) at 2.18 eV.", "At a charge of −1, it has 2 Si at 1.74 Å and 4 Sr at 2.56 Å, where O had 2 Si at 1.83 Å and 4 Sr at 2.59 Å. At a charge of 0, with one unpaired electron and 73% of the atoms' spin on one N, it has 2 Si at 1.84 Å and 4 Sr at 2.60 Å, where O had 2 Si at 1.83 Å and 4 Sr at 2.59 Å. At a charge of +1, with two unpaired electrons and 68% of the atoms' spin on one N, it has 2 Si at 1.92 Å and 4 Sr at 2.64 Å, where O had 2 Si at 1.83 Å and 4 Sr at 2.59 Å.", "HSE06 often makes so wide a gap too narrow, by a few tenths of an eV or, in the widest, by over 2 eV, so levels may lie further from one edge or both than is given, and one just inside the true gap may be missed.", "The remaining notes are on the crystal's structure and ground state.", "The crystal lies 278 meV per atom above another structure of this formula, a measured one (COD 2006166) in space group C2/c."], "on_the_method": {"known_error": "Only two deep acceptors' levels were checked, which were 0.06 and 0.13 eV deeper than measured."}}, "run_times": {"this_property": ["Our DFT code, r²SCAN single point (5 atoms, 256 k-points): 5 s on 4 vCPUs (Intel Xeon Platinum 8259CL).", "Our DFT code, HSE06 single point with band energies (5 atoms, 5×5×5 k-mesh, bands at 1 k-point): 6 s on 16 vCPUs (AMD EPYC).", "Our DFT code, r²SCAN single point with band energies (5 atoms, 500 k-points, bands at 4 k-points): 5 s on 4 vCPUs (AMD EPYC).", "Our DFT code, r²SCAN DFPT Γ-point phonons, permittivity and Born charges with their ground state (5 atoms, 256 k-points, further k-points of its own for the field's response): 11 s on 4 vCPUs (AMD EPYC).", "pydefect, finite-size charge corrections, 10 runs: 2 s each on 4 vCPUs (Intel Xeon), summing to 20 s.", "Its runs, timed or not, include those on the perfect crystal, and the semilocal search for the defect's structures."]}}